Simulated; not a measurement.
{"material": "Fm-3m NbC(100) on Fm-3m HfB₁₂(100)", "family": "joints between two conductors", "design": {"substrate": "HfB12", "film": "NbC", "fit": 1}, "method": "One abrupt interface between two stoichiometric slabs in vacuum, at 0 K, with the film strained to the substrate. Indices are on the axes of each space group's standard setting. Each crystal was relaxed beforehand in r²SCAN+rVV10 in VASP. The learned potential PET-MAD ranked its faces and endings, and with D3 chose the arrangement, and but for magnetic metals and some other magnets set the film's thinning and inner displacements and each slab's far face, which DFT holds as they are. r²SCAN+rVV10 in our DFT code (PAW, 480 eV, dipole correction) relaxed up to 6 Å on each side of the interface, and the same atoms of each slab alone, for up to three pairs of endings. The values are those of the pair with the highest work of separation less the cost of its two cuts, which is the potential's less what the bare slabs gain in DFT.", "check_against_measurements": {"summary": "The works were compared with published values for 30 pairs. The 6 pairs of solid elements, whose values rest on estimated surface energies, were 0.27 J/m² off (root mean square), but the 24 of a metal on a carbide, nitride or boride, mostly measured as liquid drops and then raised by 28% (the median by which the solid metals' calculated surface energies exceed their liquids' measured surface tensions), were 1.3 J/m² too high on average, and their differences hardly beat predicting none (1.15 against 1.26 J/m²). The work functions of 41 faces, nearly all of elements, were 0.31 eV off, and 0.11 eV too low on average. Works between other compounds, and the distance, are unchecked. About a fifth of the library was added after this comparison: most of its magnets, ordered alloys and semimetals, every crystal of over 24 atoms, and those with Pr, Nd or a noble gas.", "properties": {"work of separation": {"bar": "missed, with an error in a change of 1.18 J/m², against a bar of 0.45 and 1.44 for predicting no change", "least_change_taken_as_resolved": "1.45 J/m²"}, "contact potential": {"bar": "missed, with an error in a change of 0.41 eV, against a bar of 0.30 and 0.82 for predicting no change", "least_change_taken_as_resolved": "0.45 eV"}}}, "warnings": ["Nothing tests how far the two crystals would react in time, or whether this interface could be grown. Other faces, endings or oxygen contents can give very different values."], "substrate": {"formula": "HfB12", "space_group": "Fm-3m", "lattice_lengths_A": [7.364, 7.364, 7.364], "face": "(100)", "cells_in_the_ending": 1, "outer_planes_before_relaxing": "B₄, B₄ at 1.2 Å, HfB₄ at 2.4 Å", "on_the_relaxed_bare_face": "each element's outermost atom lies at a depth of 0.0 Å for B and 2.6 Å for Hf", "bare_work_function_eV": 4.76}, "film": {"formula": "NbC", "space_group": "Fm-3m", "lattice_lengths_A": [4.475, 4.475, 4.475], "face": "(100)", "cells_in_the_ending": 1, "outer_planes_before_relaxing": "NbC, NbC at 2.2 Å", "on_the_relaxed_bare_face": "each element's outermost atom lies at a depth of 0.0 Å for C and 0.1 Å for Nb", "note": "The lattice lengths are the unstrained crystal's, and the bare levels the strained film's.", "bare_work_function_eV": 3.8}, "fit": "5 cells of NbC(100) on 2 of HfB₁₂(100), with [031] along [001], in 54.2 Å² and 138 atoms; the film is strained by +4.1% and +4.1% in the plane and −1.4% along its normal", "values": {"work_of_separation_J_per_m2": 2.96, "shortest_distance_across_A": 1.51, "contact_potential_eV": -0.96}, "standard_errors": {}, "definitions": {"work_of_separation_J_per_m2": "The energy to part the interface into two relaxed slabs, with the film still strained.", "shortest_distance_across_A": "The shortest distance between an atom of the substrate and one of the film.", "contact_potential_eV": "The film's work function less the substrate's, on the bare faces that join."}, "search": ["the learned potential PET-MAD, with D3's dispersion, relaxed 32 placings of 2 pairs of endings, and has a work of separation of 3.23 J/m² for this one", "HfB₁₂ ends, before relaxing and in one cell of its face, in B₄, B₄ at 1.2 Å, HfB₄ at 2.4 Å", "NbC ends, before relaxing and in one cell of its face, in NbC, NbC at 2.2 Å"], "other_endings": ["in the same DFT with HfB₁₂ ending in HfB₄, B₄ at 1.3 Å, B₄ at 2.4 Å, which ranks 0.48 J/m² behind: contact potential −0.17 eV and work of separation 2.43 J/m², with a bare work function of 3.97 eV for HfB₁₂ and C–B nearest across (its joined cell's furthest atom, of B, moved 0.58 Å)"], "bonding": "shortest distance across 1.51 Å (C–B, the film's atom first); contacts within 1.17 times their covalent radii and 0.7 Å of both atoms' shortest: C–B 9.2 per nm² at 1.51–1.68 Å, Nb–B 3.7 per nm² at 2.28–2.61 Å", "structure": {"cell_A": [[5.207, 5.207, 0.0], [-5.207, 5.207, 0.0], [0.0, 0.0, 36.0]], "symbols": "Hf B B B B B B B B B B B B Hf B B B B B B B B B B B B Hf B B B B B B B B B B B B Hf B B B B B B B B B B B B Hf B B B B B B B B B B B B Hf B B B B B B B B B B B B Nb C Nb C Nb C Nb C Nb C Nb C Nb C Nb C Nb C Nb C Nb C Nb C Nb C Nb C Nb C Nb C Nb C Nb C Nb C Nb C Nb C Nb C Nb C Nb C Nb C Nb C Nb C Nb C Nb C Nb C", "substrate_atoms": 78, "positions_from_the_learned_potential_A": [[-2.52, 7.73, 7.09], [-1.52, 5.48, 6.56], [-3.14, 5.27, 6.82], [-0.06, 8.35, 6.82], [-0.27, 1.52, 6.55], [-4.28, 6.09, 7.79], [-0.88, 9.49, 7.8], [1.0, 4.2, 7.7], [-0.82, 6.03, 8.05], [-3.48, 6.89, 9.1], [-1.68, 8.69, 9.1], [1.74, 3.47, 9.07], [-1.69, 6.9, 9.21], [-0.0, 0.0, 10.4], [0.86, 2.62, 10.36], [-0.82, 7.85, 10.39], [-2.64, 6.02, 10.39], [2.59, 4.35, 10.36], [-1.72, 8.69, 11.63], [1.72, 1.72, 11.63], [-1.72, 6.93, 11.63], [1.72, 3.49, 11.63], [-0.79, 9.55, 12.76], [0.82, 0.84, 12.75], [-0.82, 6.03, 12.72], [0.8, 4.33, 12.79], [2.54, 2.69, 13.75], [-1.7, 5.59, 14.13], [-3.51, 5.61, 14.16], [0.05, 3.38, 14.11], [0.13, 1.68, 14.16], [0.64, 0.66, 15.66], [-0.62, 9.7, 15.57], [0.95, 4.19, 15.4], [-0.76, 6.03, 15.56], [-3.51, 6.8, 16.79], [-1.5, 8.9, 16.83], [2.13, 3.13, 16.19], [-1.73, 7.05, 16.62], [-2.52, 2.52, 7.09], [3.69, 5.48, 6.56], [2.06, 5.27, 6.82], [-0.06, 3.14, 6.82], [-0.27, 6.72, 6.55], [0.92, 6.09, 7.79], [-0.88, 4.28, 7.8], [1.0, 9.41, 7.7], [-0.82, 0.82, 8.05], [1.73, 6.89, 9.1], [-1.68, 3.48, 9.1], [-3.47, 3.47, 9.07], [-1.69, 1.69, 9.21], [-0.0, 5.21, 10.4], [0.86, 7.82, 10.36], [-0.82, 2.64, 10.39], [2.57, 6.02, 10.39], [-2.62, 4.35, 10.36], [-1.72, 3.49, 11.63], [1.72, 6.93, 11.63], [3.49, 6.93, 11.63], [1.72, 8.69, 11.63], [-0.99, 4.28, 13.0], [0.91, 6.09, 12.86], [4.32, 6.07, 12.86], [-4.21, 4.27, 13.06], [2.64, 7.57, 13.79], [3.53, 5.0, 14.09], [1.8, 5.07, 14.05], [-0.19, 8.66, 14.14], [-0.19, 6.9, 14.13], [1.04, 6.03, 15.29], [-1.12, 4.25, 15.23], [-4.06, 4.22, 15.04], [4.11, 6.13, 15.33], [1.21, 6.37, 16.98], [-2.62, 3.49, 15.79], [1.83, 8.07, 17.12], [2.61, 6.9, 16.05], [0.74, 5.49, 29.26], [-0.3, 7.57, 29.45], [-0.3, 7.57, 27.17], [0.74, 5.49, 27.23], [0.74, 5.49, 25.0], [-0.3, 7.57, 25.0], [-0.31, 7.58, 22.78], [0.73, 5.49, 22.78], [0.72, 5.5, 20.56], [-0.31, 7.56, 20.59], [-0.27, 7.59, 18.44], [0.8, 5.53, 18.25], [3.86, 4.45, 29.26], [2.82, 6.53, 29.45], [2.82, 6.53, 27.17], [3.86, 4.45, 27.23], [3.86, 4.45, 25.0], [2.82, 6.53, 25.0], [2.81, 6.52, 22.8], [3.86, 4.44, 22.79], [3.81, 4.37, 20.58], [2.84, 6.51, 20.63], [3.03, 6.48, 18.55], [3.89, 4.41, 18.29], [-0.3, 2.36, 29.26], [-1.34, 4.44, 29.45], [-1.34, 4.45, 27.17], [-0.3, 2.36, 27.23], [-0.3, 2.36, 25.0], [-1.35, 4.45, 25.0], [-1.35, 4.46, 22.77], [-0.31, 2.37, 22.82], [-0.26, 2.4, 20.65], [-1.36, 4.48, 20.53], [-1.37, 4.35, 18.45], [-0.32, 2.38, 18.37], [-2.39, 6.53, 29.26], [1.78, 3.4, 29.45], [1.78, 3.41, 27.17], [-2.39, 6.53, 27.23], [-2.39, 6.53, 25.0], [1.78, 3.4, 25.0], [1.79, 3.4, 22.78], [-2.39, 6.53, 22.74], [-2.39, 6.57, 20.54], [1.77, 3.41, 20.57], [1.63, 3.46, 18.38], [-2.42, 6.43, 18.02], [1.78, 8.61, 29.26], [-4.47, 5.48, 29.45], [-4.47, 5.49, 27.17], [1.78, 8.61, 27.23], [1.78, 8.61, 25.0], [-4.47, 5.49, 25.0], [-4.47, 5.49, 22.79], [1.78, 8.61, 22.83], [1.79, 8.62, 20.64], [-4.47, 5.5, 20.59], [-4.5, 5.55, 18.53], [-3.43, 3.43, 18.52]], "relaxed_positions_A": [[-2.52, 7.73, 7.09], [-1.52, 5.48, 6.56], [-3.14, 5.27, 6.82], [-0.06, 8.35, 6.82], [-0.27, 1.52, 6.55], [-4.28, 6.09, 7.79], [-0.88, 9.49, 7.8], [1.0, 4.2, 7.7], [-0.82, 6.03, 8.05], [-3.48, 6.89, 9.1], [-1.68, 8.69, 9.1], [1.74, 3.47, 9.07], [-1.69, 6.9, 9.21], [-0.0, 0.0, 10.4], [0.86, 2.62, 10.36], [-0.82, 7.85, 10.39], [-2.64, 6.02, 10.39], [2.59, 4.35, 10.36], [-1.72, 8.69, 11.63], [1.72, 1.72, 11.63], [-1.72, 6.93, 11.63], [1.72, 3.49, 11.63], [-0.81, 9.52, 12.77], [0.84, 0.86, 12.76], [-0.82, 6.04, 12.72], [0.83, 4.3, 12.82], [2.56, 2.68, 13.72], [-1.69, 5.57, 14.12], [-3.51, 5.59, 14.14], [0.0, 3.35, 14.11], [0.11, 1.65, 14.16], [0.65, 0.66, 15.67], [-0.62, 9.68, 15.6], [1.01, 4.14, 15.32], [-0.78, 6.04, 15.57], [-3.51, 6.77, 16.81], [-1.5, 8.91, 16.87], [2.12, 3.12, 16.23], [-1.73, 7.06, 16.64], [-2.52, 2.52, 7.09], [3.69, 5.48, 6.56], [2.06, 5.27, 6.82], [-0.06, 3.14, 6.82], [-0.27, 6.72, 6.55], [0.92, 6.09, 7.79], [-0.88, 4.28, 7.8], [1.0, 9.41, 7.7], [-0.82, 0.82, 8.05], [1.73, 6.89, 9.1], [-1.68, 3.48, 9.1], [-3.47, 3.47, 9.07], [-1.69, 1.69, 9.21], [-0.0, 5.21, 10.4], [0.86, 7.82, 10.36], [-0.82, 2.64, 10.39], [2.57, 6.02, 10.39], [-2.62, 4.35, 10.36], [-1.72, 3.49, 11.63], [1.72, 6.93, 11.63], [3.49, 6.93, 11.63], [1.72, 8.69, 11.63], [-0.96, 4.28, 12.95], [0.91, 6.08, 12.84], [4.33, 6.05, 12.83], [-4.23, 4.27, 13.02], [2.64, 7.65, 13.75], [3.55, 5.02, 14.1], [1.83, 5.11, 14.04], [-0.17, 8.64, 14.14], [-0.21, 6.88, 14.14], [1.01, 5.98, 15.3], [-1.11, 4.23, 15.25], [-4.06, 4.21, 15.09], [4.1, 6.11, 15.38], [1.19, 6.36, 16.99], [-2.62, 3.48, 15.82], [1.79, 8.03, 17.14], [2.59, 6.88, 16.04], [0.75, 5.44, 29.31], [-0.29, 7.52, 29.49], [-0.29, 7.52, 27.22], [0.75, 5.43, 27.28], [0.75, 5.43, 25.04], [-0.29, 7.52, 25.04], [-0.3, 7.52, 22.85], [0.75, 5.44, 22.82], [0.69, 5.45, 20.6], [-0.3, 7.51, 20.63], [-0.23, 7.56, 18.47], [0.82, 5.5, 18.27], [3.87, 4.4, 29.31], [2.83, 6.47, 29.49], [2.83, 6.48, 27.22], [3.87, 4.39, 27.28], [3.87, 4.39, 25.04], [2.83, 6.48, 25.04], [2.81, 6.46, 22.82], [3.87, 4.39, 22.84], [3.81, 4.33, 20.63], [2.85, 6.46, 20.66], [3.02, 6.44, 18.58], [3.92, 4.38, 18.36], [-0.29, 2.31, 29.31], [-1.33, 4.39, 29.49], [-1.33, 4.39, 27.22], [-0.29, 2.31, 27.28], [-0.29, 2.31, 25.04], [-1.33, 4.39, 25.04], [-1.31, 4.4, 22.81], [-0.29, 2.31, 22.86], [-0.23, 2.36, 20.67], [-1.35, 4.4, 20.59], [-1.36, 4.25, 18.5], [-0.31, 2.33, 18.41], [-2.37, 6.48, 29.31], [1.79, 3.35, 29.49], [1.79, 3.35, 27.22], [-2.37, 6.48, 27.28], [-2.38, 6.48, 25.04], [1.79, 3.35, 25.04], [1.81, 3.36, 22.85], [-2.37, 6.48, 22.81], [-2.36, 6.49, 20.62], [1.8, 3.35, 20.62], [1.65, 3.43, 18.44], [-2.43, 6.4, 18.01], [1.79, 8.56, 29.31], [-4.46, 5.43, 29.49], [-4.46, 5.44, 27.22], [1.79, 8.56, 27.28], [1.79, 8.56, 25.04], [-4.46, 5.43, 25.04], [-4.47, 5.44, 22.82], [1.79, 8.56, 22.86], [1.8, 8.55, 20.68], [-4.45, 5.44, 20.64], [-4.52, 5.55, 18.57], [-3.4, 3.37, 18.55]], "largest_force_eV_per_A": 0.057}, "run_times": ["structure search with the learned potential PET-MAD and D3 (138 atoms): 242 s on 16 vCPUs (Intel Xeon).", "r²SCAN+rVV10 relaxation of a slab in our DFT code, 6 runs (60 to 138 atoms): 67 to 784 s each on 16 vCPUs (AMD EPYC, Intel Xeon).", "r²SCAN+rVV10 single point of a slab in our DFT code, 5 runs (60 to 138 atoms): 26 to 229 s each on 16 vCPUs (Intel Xeon)."]}